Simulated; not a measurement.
{"formula": "MgFe2RuC", "space_group": "P4/mmm", "property": "Bader charges", "method": {"name": "r²SCAN, with Bader's analysis of the density", "program": "our DFT code", "known_error": "In our tests on over 100 crystals, our DFT code's and VASP's mean charges of an element differed by 0.01 e in the median, and by about 0.3 e at most, in perchlorates, where our DFT code's match a calculation with all the electrons."}, "notes": ["A Bader charge is not an oxidation state: in a salt it's usually smaller, and in an alloy it also counts how the atoms share the space.", "Our own script averages the atoms' charges, and gives any maximum of the density on a bond between two like atoms of a non-metal or metalloid to those atoms.", "Electrons between the atoms, as in an electride, count as an atom's unless the density has a maximum there.", "The remaining notes are on the crystal's structure and ground state.", "r²SCAN puts the magnetic metals Cr, Fe and Co too low in energy beside many of their compounds, so one that has been made can seem unstable, most of all where that element is among its competing phases.", "r²SCAN can give a metal moments that are too large, or that the real one lacks, and can choose the wrong order."], "caution": "The crystal's structure or ground state is in some doubt; see the notes after the results.", "structure": {"cell": {"a": 3.889, "c": 4.05}, "sites": [["Mg", "1a", 0, 0, 0], ["Fe", "2e", 0, 0.5, 0.5], ["Ru", "1c", 0.5, 0.5, 0], ["C", "1d", 0.5, 0.5, 0.5]], "relaxed_in": "r²SCAN", "starting_structure": "a calculated one from the Alexandria database"}, "values": {"mean_charges_e": {"Mg": 1.58, "Fe": 0.22, "Ru": -0.65, "C": -1.37}, "mean_basin_volumes_Å3": {"Mg": 5.4, "Fe": 13.5, "Ru": 19.9, "C": 9.0}}, "ground_state": {"method": "r²SCAN", "program": "our DFT code", "energy_above_hull_meV_per_atom": 116, "magnetic_order": "antiferromagnetic"}, "notes_on_the_results": {"notes": ["The remaining notes are on the crystal's structure and ground state.", "In its magnetic order, a distortion strains the crystal by up to 1.3%, which is averaged out in the structure that is given."]}, "run_times": {"this_property": ["Our DFT code, r²SCAN single point with Bader charges (10 atoms, 768 k-points, spin-polarised): 70 s on 16 vCPUs (Intel Xeon)."]}}